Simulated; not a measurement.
{"formula": "Au2O(SeO3)2", "space_group": "Pba2", "property": "electronic permittivity and Born charges", "method": {"name": "HSE06 perturbation theory, with the ions held, on the structure from r²SCAN+rVV10", "program": "dft", "known_error": "In our tests of HSE06 on 19 crystals without moments, the electronic permittivity was typically 2% from the measured one, and at worst 35% too low."}, "notes": ["Those differ slightly, which adds to the error of any difference between the runs, and can by itself fail a check.", "The indices and the reflectance, at normal incidence, hold well below the gap and above the vibrations, and the polarisability is by Clausius and Mossotti's relation. A single permittivity is a mean over directions, and the single index and the reflectance follow from the mean electronic permittivity. The principal indices are listed lowest first, and the birefringence is their spread.", "Tensors have x along a and y in the plane of a and b, and a Born tensor is that of the atom at its site's listed position, with a row for each direction of the field. An element's sites are numbered in the structure's order.", "The structure's stability wasn't tested in HSE06.", "The values leave out spin–orbit coupling.", "The remaining notes are on the crystal's structure and ground state.", "In our tests on compounds of Rh, Ir, Pd, Pt or Au with oxygen or a halogen, the gap in r²SCAN+rVV10 was typically 30 to 50% narrower than HSE06's, which may itself be too wide."], "caution": "Some of these results are doubtful; see the notes after them.", "structure": {"cell": {"a": 6.911, "b": 11.419, "c": 3.977}, "sites": [["Au", "4c", 0.1927, 0.0645, 0], ["Se", "4c", 0.1059, 0.3271, 0.2644], ["O", "2a", 0, 0, 0.6879], ["O", "4c", 0.0324, 0.2107, 0.0148], ["O", "4c", 0.1223, 0.6247, 0.3614], ["O", "4c", 0.1587, 0.4173, 0.9298]], "relaxed_in": "r²SCAN+rVV10", "starting_structure": "a calculated one from the Materials Project"}, "values": {"electronic_permittivity": 4.61, "refractive_index": 2.15, "principal_refractive_indices": [1.836, 2.262, 2.312], "birefringence": 0.476, "reflectance_below_the_gap": 0.133, "electronic_polarisability_Å3_per_formula_unit": 20.5, "electronic_permittivity_tensor": [[5.12, 0, 0], [0, 5.34, 0], [0, 0, 3.37]], "born_charges_e": [{"site": "Au", "mean": 2.46, "tensor": [[2.75, -0.48, 1.17], [-0.7, 3.37, 0.86], [0.33, 0.36, 1.25]]}, {"site": "Se", "mean": 3.21, "tensor": [[3.33, -0.19, -1.71], [0.32, 4.11, 0.16], [-0.15, 0.07, 2.2]]}, {"site": "O1", "mean": -1.21, "tensor": [[-1.72, -0.71, 0], [-0.62, -0.8, 0], [0, 0, -1.1]]}, {"site": "O2", "mean": -1.65, "tensor": [[-0.78, 0.57, 0.42], [-0.05, -3.35, -1.16], [-0.01, -0.31, -0.83]]}, {"site": "O3", "mean": -1.88, "tensor": [[-3.2, 0.91, 0.53], [0.9, -1.42, -0.26], [0.01, -0.06, -1.01]]}, {"site": "O4", "mean": -1.54, "tensor": [[-1.24, -1.35, 0.98], [-0.8, -2.32, 1.06], [-0.01, 0.28, -1.06]]}]}, "ground_state": {"method": "r²SCAN+rVV10", "program": "dft", "energy_above_hull_meV_per_atom": 5, "magnetic_order": "none"}, "notes_on_the_results": {"notes": ["The field's k-mesh was a little too coarse. So HSE06's response is corrected by two thirds of the change that r²SCAN shows from that mesh to a converged one, since HSE06's electronic permittivity changed by about that share in our tests. Uncorrected, the mean electronic permittivity is 4.56.", "Light that passes straight through the layers has indices of 2.262 and 2.312, which differ by 0.049."]}, "run_times": {"this_property": ["HSE06 single point (22 atoms, 16 k-points): 26 s on 16 vCPUs (AMD EPYC).", "HSE06 DFPT permittivity and Born charges with their ground state (22 atoms, 16 k-points): 18 min on 16 vCPUs (AMD EPYC).", "r²SCAN DFPT permittivity and Born charges with their ground state (22 atoms, 16 k-points): 2.0 min on 16 vCPUs (AMD EPYC).", "r²SCAN DFPT permittivity and Born charges with their ground state (22 atoms, 48 k-points, further k-points of its own for the field's response): 75 s on 16 vCPUs (AMD EPYC).", "Together these used 5.7 vCPU-hours."]}}